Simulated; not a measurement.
{"formula": "CsIn2NpCl6", "space_group": "R3", "property": "magnetic ground state among collinear orders", "method": {"name": "r²SCAN+U (U = 1 eV on Np)", "program": "dft", "known_error": "Our tests don't give its error for the magnetic order of a compound of Np or Pu, and it can choose the wrong order, or give one to a crystal that really has none."}, "notes": ["The moments are spins alone, and a site's is that within a sphere whose radius is about 0.4 of its atom's shortest bond.", "The values with spin–orbit coupling rest on a further run, with no atom moved and the spins started along c. All the others leave it out. A small change in an actinide's spin doesn't show that the coupling matters little.", "The moments on neptunium are the spins alone, without the orbital moment, which opposes the spin and is usually as large or larger. The real moments on neptunium, and their order, may be quite different, or they may vanish."], "caution": "Some of these results are doubtful; see the notes after them.", "values": {"magnetic_order": "ferromagnetic", "kind_of_order_is_decided_in_this_method": false, "net_moment_μB_per_formula_unit": 4.0, "magnetisation_T": 0.13, "site_moments_μB": {"Np": 3.69}, "with_spin_orbit": {"sizes_of_spin_moments_μB": {"Np": 3.56}, "net_spin_moment_μB_per_formula_unit": 3.88}, "without_it_on_the_same_k_points": {"sizes_of_spin_moments_μB": {"Np": 3.69}, "net_spin_moment_μB_per_formula_unit": 4.0}}, "structure": {"cell": {"a": 8.08, "c": 19.556}, "sites": [["Cs", "3a", 0, 0, 0], ["In", "3a", 0, 0, 0.2225], ["In", "3a", 0, 0, 0.7352], ["Np", "3a", 0, 0, 0.5259], ["Cl", "9b", 0.0731, 0.3504, 0.1225], ["Cl", "9b", 0.1013, 0.707, 0.2901]], "relaxed_in": "r²SCAN+U (U = 1 eV on Np)", "starting_structure": "a calculated one from the Alexandria database"}, "ground_state": {"method": "r²SCAN+U", "program": "dft", "energy_above_hull_meV_per_atom": 63}, "notes_on_the_results": {"notes": ["The magnetic order is undecided, since the lowest states are too close to rank with confidence. One of them has opposed spins and no net moment, and the values are for another. The spins lie 8.0 Å or more apart and hardly couple, so they would be paramagnetic at all but the lowest temperatures.", "This is the lowest state found from four collinear starts. With the full k-points, and relaxed only where that promised a gain, the best other state, in which the share of Np–Np pairs that are opposed is 1/3 at 8.02 Å, lies within 0.1 meV per Np of it.", "The electrons with a U may settle in several states, and this is the lowest that a search found in this cell."]}}